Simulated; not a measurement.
{"fragment": "Rh(acac)(cod)", "formula": "RhC13H19O2", "covered_by": "O*, 12 in the cell, or 7.6 a nm²", "abbreviations": {"acac": "acetylacetonate, C5H7O2", "cod": "1,5-cyclooctadiene, C8H12"}, "face": "Rh(111)", "about": "Part of a network of reactions for the thermal atomic layer deposition of Rh on itself. The slab was cut from the crystal at rev-vdW-DF2's lattice (a = 3.811 Å), and is 6.6 Å thick, with its lowest 50% of atoms held. In rev-vdW-DF2's tests of this slab with Cl, CO and an adatom, a finer k-mesh than the energies' moved an energy of adsorption by up to 0.01 eV (0.6%), a wider cell (where the site was the same) by 0.04 eV (2.1%), and more held layers by 0.06 eV (3.0%), where the percentages are of those energies' mean size. The clean slab has no moment in rev-vdW-DF2, but r²SCAN+rVV10 has a magnetic state that is 3 meV an atom lower, which isn't used.", "method": "Plane-wave PAW DFT in our DFT code. rev-vdW-DF2 made the structures and vibrations, from starts that learned potentials proposed, and r²SCAN+rVV10, optB88-vdW and RPBE are single points on those structures. optB88-vdW is close kin to rev-vdW-DF2, so their agreement shows little. RPBE has no dispersion, so it binds large fragments too weakly, to the slab and to each other. A star marks what is adsorbed. Energies are electronic, with no zero-point energy unless they say so. PET-MAD ran with D3 dispersion. The slab is Rh100, with its lowest 50 atoms held, in a cell of 1.57 nm² by 27.5 Å, with a dipole correction. Its k-mesh is 2×2 shifted for structures and 3×3 for energies, which are extrapolated from a Gaussian smearing of 0.2 eV. Each energy had a search for lower electronic states. rev-vdW-DF2's also tested for a magnet, and the other methods have spin only where it found one. In a bond or a structure the slab's atoms are marked (s) and the layer's (l), and z is from the slab's highest atom under the layer alone. Atoms count as bonded within 1.22 times the sum of their covalent radii plus 0.1 Å, and hollows of different stacking aren't told apart. Wavenumbers are with the slab held still, so by the reduced mass the stretch of a bond to one of its atoms is too low, by up to about half where that atom is much the lighter. The layer is held still too, so the stretch of a heavy atom's bond to one of its light atoms can be several times too low. The layer's copies are spectators, and whatever the equation names is added to them. Every structure has that same count, which stay whole on the slab but are arranged anew, and its energy is taken against the layer alone, as its own search arranged it, which needn't be the lowest way. What is added can squeeze the spectators into the rest of a small cell, which can cost more than on a wide face at this coverage. Only a metal atom that is added, bare or in a complex, may bond to spectators, and not if one of its ligands is their like. Any other bond to one counts as another species, and so as another step. Whether such a layer would form, or last at a process's temperature, isn't tested here.", "the_layer_alone_in_rev-vdW-DF2": {"copies_by_their_bonds": {"O to 3 Rh": 12}}, "known_errors": ["Against 9 binding energies of H, O and small molecules on Ru, Rh and Ir, derived from measurements, the mean absolute error was 0.33 eV (29% of the mean size) in rev-vdW-DF2, 0.49 (43%) in r²SCAN+rVV10, 0.33 (29%) in optB88-vdW and 0.29 (25%) in RPBE. In rev-vdW-DF2, all of them were too strong. RPBE's error is mostly that of NH₃ and two alkanes, which it binds too weakly or not at all. In rev-vdW-DF2, 7 differences between them of over 0.2 eV (0.61 on average) were 25% off, and 100% had the right sign. So rev-vdW-DF2 missed our pass mark (0.2 eV and 25%, with differences under 50% off and 85% right in sign). Trends between faces are barely tested. No measured case had a halogen, a precursor or a large ligand, or was on Mo or a compound.", "In all 26 whole reactions that were checked against tabulated enthalpies (of metal halides, carbonyls and RuO₄), all four methods put the way from the gaseous precursor to the film too far uphill, by a mean 1.6 to 1.9 eV a molecule (47% to 57% of the mean size). Their spread doesn't show this error, and how it's shared among the steps is unknown.", "That check is of clean faces. Among spectators only two values were checked, water's binding among O on Ru and CO's barrier to burning among O on Rh (with 0.44 of a layer, against the measured 0.5), and the mean absolute error was 0.18 eV (20% of the mean size) in rev-vdW-DF2, 0.33 (37%) in r²SCAN+rVV10, 0.18 (21%) in optB88-vdW and 0.27 (30%) in RPBE. These are too few for a pass.", "A lower arrangement may exist. A fragment that is no step's reactant has seldom had such a start.", "Of 161 random states and tops on covered faces, a search twice as long from another seed found one lower by over 0.1 eV for 29 (18%), by 1.12 eV at most, and only a higher one for 25. It found one for 1 of the 2 that had none.", "In 14 random cases with no spin in the narrower cells, VASP's r²SCAN+rVV10 gave the saddles' heights over their two ends within 0.008 eV of this program's on average (1.0% of their mean size), and 0.04 eV at worst."], "search": "The learned potential PET-MAD relaxed 56 starts, and then 72 changes to the lowest. The starts brought the free molecule down onto the layer or into a hole in it, or took its poses from the clean face, so a lower form may lie behind a barrier. Another learned potential relaxed the lowest again. DFT relaxed 6 of the proposed structures.", "reaction": "Rh(acac)(cod)(g) → Rh(acac)(cod)*", "its_energy_eV": {"covered": {"rev-vdW-DF2": -1.67, "r²SCAN+rVV10": -2.3, "optB88-vdW": -1.95, "RPBE": 1.23, "range": "3.53 eV, 197% of their mean size (0.63 eV without RPBE)", "signs": "differ, but only by RPBE's"}, "clean": {"rev-vdW-DF2": -2.69, "r²SCAN+rVV10": -3.38, "optB88-vdW": -2.74, "RPBE": 0.5}}, "rise_from_the_clean_face_eV": {"rev-vdW-DF2": 1.01, "r²SCAN+rVV10": 1.08, "optB88-vdW": 0.79, "RPBE": 0.72, "range": "0.36 eV, 40% of their mean size (0.29 eV without RPBE)", "signs": "agree"}, "entrance": "PET-MAD pressed the molecule through the layer onto the slab and lifted it off in several ways, and DFT relaxed only the highest point of the lowest one or two, with the height of its centre held and springs that keep its bonds from stretching far, which can raise it. A point whose layer then moved by over 0.8 Å is passed over, so the easiest way in may be lower. It lay 3.1 Å from the slab, and at -0.56 eV against the free molecule in rev-vdW-DF2. So no clear barrier over the gas was seen, but the potential may hide one further in.", "in_rev-vdW-DF2": {"bonded": "Rh to 1 Rh; C to 1 Rh; O to 1 Rh; Rh to a spectator's O", "bonded_on_the_clean_face": "Rh to 2 Rh; C to 1 Rh (×3); O to 1 Rh (×2)", "bonds_to_the_slab_Å": {"Rh1–Rh(s)": [3.07], "C8–Rh(s)": [2.18], "O15–Rh(s)": [2.22]}, "own_bonds_Å": {"C2–C6": 1.51, "C6–O7": 1.24, "C6–C8": 1.5, "C8–C10": 1.46, "C10–C11": 1.5, "Rh1–O15": 2.23, "C10–O15": 1.29, "Rh1–C16": 2.13, "Rh1–C18": 2.09, "C16–C18": 1.42, "C18–C20": 1.51, "C20–C23": 1.54, "Rh1–C26": 2.12, "C23–C26": 1.52, "Rh1–C28": 2.12, "C26–C28": 1.42, "C28–C30": 1.51, "C16–C33": 1.52, "C30–C33": 1.54}, "bader_charge_e": 0.58, "bader_charges_e": {"Rh1": 0.76, "C2": 0.01, "C6": 0.91, "O7": -1.12, "C8": -0.13, "C10": 0.73, "C11": 0.02, "O15": -1.1, "C16": -0.07, "C18": -0.06, "C20": 0.05, "C23": 0.05, "C26": -0.09, "C28": -0.07, "C30": 0.04, "C33": 0.05}, "work_function_eV": {"the_layer_alone": 6.37, "with_it": 4.65}, "wavenumbers_cm-1": "37 45 55 62 86 94 95 120 132 154 160 175 177 189 190 195 227 236 248 265 299 334 363 373 383 437 458 481 499 503 513 570 608 635 673 684 768 791 809 817 828 861 873 879 888 942 956 965 967 970 986 991 997 999 1008 1058 1074 1132 1147 1161 1169 1181 1203 1216 1228 1282 1288 1300 1320 1323 1335 1339 1351 1359 1365 1400 1406 1415 1416 1420 1424 1440 1448 1456 1465 1589 2900 2905 2906 2930 2942 2954 2968 2969 2984 2993 2993 2999 3006 3010 3016 3018 3039 3065 3066", "to_the_nearest_spectators_Å": ["Rh1–O(l) 2.03", "H32–O(l) 2.20", "H9–O(l) 2.57"], "structure_Å": "Rh1 0.00 0.00 2.82; C2 4.74 0.58 3.35; H3 5.49 1.10 2.73; H4 4.75 1.04 4.35; H5 4.99 -0.48 3.44; C6 3.34 0.75 2.81; O7 2.48 -0.09 3.08; C8 3.07 2.07 2.14; H9 3.86 2.78 2.40; C10 1.75 2.61 2.41; C11 1.64 3.78 3.35; H12 1.87 3.40 4.36; H13 2.38 4.55 3.11; H14 0.63 4.20 3.34; O15 0.66 1.99 2.08; C16 -1.25 -1.65 3.31; H17 -1.40 -2.20 2.37; C18 0.03 -1.79 3.90; H19 0.75 -2.44 3.38; C20 0.37 -1.49 5.34; H21 0.09 -2.35 5.98; H22 1.47 -1.40 5.40; C23 -0.27 -0.19 5.84; H24 -1.28 -0.38 6.24; H25 0.32 0.22 6.67; C26 -0.35 0.85 4.73; H27 0.33 1.71 4.83; C28 -1.50 1.03 3.92; H29 -1.61 2.00 3.41; C30 -2.77 0.23 4.05; H31 -3.32 0.54 4.96; H32 -3.42 0.48 3.20; C33 -2.52 -1.29 4.06; H34 -3.37 -1.80 3.57; H35 -2.46 -1.69 5.08; Rh(s) -0.82 -0.33 -0.12; Rh(s) 3.22 1.95 -0.04; Rh(s) 0.55 1.96 -0.14; O(l) 0.59 -0.99 1.15; O(l) -3.55 1.25 1.14; O(l) 6.02 3.45 1.17"}, "run_times": ["a search for a fragment's layers with the learned potential PET-MAD (133 atoms): 1,316 s on 16 vCPUs (AMD EPYC).", "anneals by molecular dynamics, and relaxations with a learned potential, and not DFT (112 atoms): 91 s on one shared H100.", "relaxations with a learned potential, and not DFT, 2 runs (112 to 147 atoms): 1 to 2 s each on one shared H100.", "rev-vdW-DF2 relaxation of a slab in our DFT code, 11 runs (112 to 147 atoms): 83 to 2,322 s each on 16 vCPUs (AMD EPYC, Intel Xeon).", "rev-vdW-DF2 single point on a slab in our DFT code, with a search for lower electronic states, 5 runs (112 to 147 atoms): 72 to 1,957 s each on 16 vCPUs (AMD EPYC, Intel Xeon).", "a search for a fragment's poses with the learned potential PET-MAD (135 atoms): 2,110 s on 16 vCPUs (AMD EPYC).", "a search for a fragment's poses among spectators with the learned potential PET-MAD (147 atoms): 2,195 s on 16 vCPUs (AMD EPYC).", "r²SCAN+rVV10 single point on a slab in our DFT code, with a search for lower electronic states, 3 runs (112 to 147 atoms): 408 to 839 s each on 16 vCPUs (AMD EPYC, Intel Xeon).", "optB88-vdW single point on a slab in our DFT code, with a search for lower electronic states, 2 runs (112 to 147 atoms): 104 to 189 s each on 16 vCPUs (AMD EPYC).", "RPBE single point on a slab in our DFT code, with a search for lower electronic states, 2 runs (112 to 147 atoms): 100 to 137 s each on 16 vCPUs (AMD EPYC).", "rev-vdW-DF2 force constants of an adsorbate by finite differences in our DFT code, 6 runs (147 atoms): 1,477 to 8,481 s each on 16 vCPUs (AMD EPYC, Intel Xeon).", "rev-vdW-DF2 relaxation with a molecule's height held in our DFT code, with the learned potential PET-MAD choosing the steps, 2 runs (147 atoms): 771 to 1,946 s each on 16 vCPUs (AMD EPYC, Intel Xeon).", "rev-vdW-DF2 single point on a slab in our DFT code, with a search for lower electronic states (147 atoms): 1,532 s on 32 vCPUs (Intel Xeon).", "optB88-vdW single point on a slab in our DFT code, with a search for lower electronic states (147 atoms): 1,435 s on 32 vCPUs (Intel Xeon).", "RPBE single point on a slab in our DFT code, with a search for lower electronic states (147 atoms): 466 s on 32 vCPUs (Intel Xeon)."]}